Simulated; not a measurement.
{"formula": "Y4C7", "space_group": "P2_1/c", "property": "elastic stiffness", "method": {"name": "r²SCAN, from the stresses under strains of about 1% with the atoms relaxed, at 0 K", "program": "dft", "known_error": "In our tests of r²SCAN on semiconductors and insulators without moments, the bulk modulus was typically 6% from the measured one (167 crystals), and the shear modulus 4%, mostly too high (57)."}, "notes": ["The constants are the independent ones, in Voigt's notation, with x along a and y in the plane of a and b.", "The first three moduli are a polycrystal's, as Hill's means of Reuss's and Voigt's bounds, and they give the sound speeds and the Debye temperature. The hydrostatic bulk modulus is a single crystal's, in the limit of zero pressure. The minimum conductivity is Cahill's estimate of what vibrations alone would carry in the same solid fully disordered, at high temperature, and isn't the crystal's.", "An elastically stable crystal can still have unstable vibrations.", "The remaining notes are on the crystal's structure and ground state.", "In an intermetallic compound, boride, carbide or silicide of a transition metal, the gap in r²SCAN can be too wide as well as too narrow."], "structure": {"cell": {"a": 3.708, "b": 12.607, "c": 13.778, "beta": 98.74}, "sites": [["Y", "4e", 0.1247, 0.0392, 0.3817], ["Y", "4e", 0.1326, 0.1959, 0.7896], ["Y", "4e", 0.2642, 0.7373, 0.4924], ["Y", "4e", 0.3008, 0.015, 0.1077], ["C", "4e", 0.1674, 0.6405, 0.3243], ["C", "4e", 0.2084, 0.1169, 0.95], ["C", "4e", 0.2456, 0.1101, 0.5484], ["C", "4e", 0.3033, 0.6515, 0.243], ["C", "4e", 0.3749, 0.671, 0.1521], ["C", "4e", 0.4099, 0.5837, 0.7714], ["C", "4e", 0.4147, 0.1043, 0.6396]], "relaxed_in": "r²SCAN", "starting_structure": "a calculated one from the Materials Project"}, "values": {"bulk_modulus_GPa": 118, "shear_modulus_GPa": 65.9, "young_modulus_GPa": 167, "poisson_ratio": 0.26, "elastically_stable": true, "elastic_constants_GPa": {"C11": 208, "C12": 62.1, "C13": 72.2, "C22": 202, "C23": 75.4, "C33": 237, "C44": 52.5, "C55": 65.4, "C66": 68.9, "C15": -8.7, "C25": -2.5, "C35": 0.5, "C46": -1.9}, "density_g_per_cm3": 4.59, "hydrostatic_bulk_modulus_GPa": 117, "bulk_modulus_bounds_GPa": [117, 118], "shear_modulus_bounds_GPa": [65.3, 66.5], "universal_anisotropy_index": 0.1, "bulk_over_shear_modulus": 1.79, "young_moduli_along_x_y_z_GPa": [176, 170, 196], "linear_compressibilities_along_x_y_z_per_TPa": [3.11, 3.15, 2.27], "longitudinal_sound_speed_km_per_s": 6.7, "transverse_sound_speed_km_per_s": 3.79, "mean_sound_speed_km_per_s": 4.21, "debye_temperature_K": 515, "minimum_lattice_thermal_conductivity_W_per_m_K": 1.3}, "ground_state": {"method": "r²SCAN", "program": "dft", "energy_above_hull_meV_per_atom": 0, "magnetic_order": "none"}, "run_times": {"this_property": ["r²SCAN relaxation in a fixed cell for the elastic constants, 3 runs (44 atoms, 90 k-points): from 5 s (5 steps) to 6 s (6 steps) on one H100 GPU, summing to 16 s.", "r²SCAN relaxation in a fixed cell for the elastic constants, 6 runs (44 atoms, 90 k-points): from 61 s (4 steps) to 2.6 min (6 steps) on 16 vCPUs, summing to 11 min.", "Together these used 2.8 vCPU-hours and 16 s of an H100."]}}